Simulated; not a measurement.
{"formula": "Cs3Fe2F9", "space_group": "P6_3/mmc", "property": "electronic permittivity and Born charges", "method": {"name": "HSE06 perturbation theory, with the ions held, on the structure from r²SCAN+U (U = 2.5 eV on Fe), in its magnetic order", "program": "dft", "known_error": "In our tests of HSE06 on 15 magnetic insulators, beside four in which it gave no value or didn't finish, the electronic permittivity was typically 6% from the measured one, and no crystal's mean error was much over 10%, except in two compounds of Eu, whose values were 20 and 51% too high."}, "notes": ["The indices and the reflectance, at normal incidence, hold well below the gap and above the vibrations, and the polarisability is by Clausius and Mossotti's relation. A single permittivity is a mean over directions, and the single index and the reflectance follow from the mean electronic permittivity. The principal indices are listed lowest first, and the birefringence is their spread.", "Tensors have x along a and y in the plane of a and b, and a Born tensor is that of the atom at its site's listed position, with a row for each direction of the field. An element's sites are numbered in the structure's order.", "The structure's stability wasn't tested in HSE06.", "The remaining notes are on the crystal's structure and ground state.", "The crystal's relaxation began in space group P-62c with 28 atoms in the primitive cell, and ended within 0.03 Å of the higher symmetry of space group P6_3/mmc.", "In our tests on five chlorides and bromides, the gap in r²SCAN with a U was up to 1.5 eV too narrow. We have tested no fluoride, whose gap may be several eV too narrow.", "r²SCAN+U can choose the wrong magnetic order, or give one to a crystal that really has none."], "caution": "The crystal's structure or ground state is in some doubt; see the notes after the results.", "structure": {"cell": {"a": 6.34, "c": 14.755}, "sites": [["Cs", "2c", "1/3", "2/3", 0.25], ["Cs", "4f", "1/3", "2/3", 0.5687], ["Fe", "4e", 0, 0, 0.1513], ["F", "6h", 0.867, 0.734, 0.25], ["F", "12k", 0.151, 0.302, 0.093]], "relaxed_in": "r²SCAN+U (U = 2.5 eV on Fe)", "starting_structure": "a calculated one from the Materials Project"}, "values": {"electronic_permittivity": 2.28, "refractive_index": 1.51, "principal_refractive_indices": [1.504, 1.513, 1.513], "birefringence": 0.01, "reflectance_below_the_gap": 0.041, "electronic_polarisability_Å3_per_formula_unit": 18.3, "electronic_permittivity_tensor": [[2.29, 0, 0], [0, 2.29, 0], [0, 0, 2.26]], "born_charges_e": [{"site": "Cs1", "mean": 1.33, "tensor": [[1.38, 0, 0], [0, 1.38, 0], [0, 0, 1.24]]}, {"site": "Cs2", "mean": 1.38, "tensor": [[1.42, 0, 0], [0, 1.42, 0], [0, 0, 1.32]]}, {"site": "Fe", "mean": 3.03, "tensor": [[2.94, 0, 0], [0, 2.94, 0], [0, 0, 3.21]]}, {"site": "F1", "mean": -1.14, "tensor": [[-0.84, 0, 0], [0, -1.2, 0], [0, 0, -1.36]]}, {"site": "F2", "mean": -1.13, "tensor": [[-0.86, 0, 0], [0, -1.48, 0.34], [0, 0.39, -1.04]]}]}, "ground_state": {"method": "r²SCAN+U", "program": "dft", "energy_above_hull_meV_per_atom": 0, "magnetic_order": "antiferromagnetic", "kind_of_order_is_decided_in_this_method": false}, "notes_on_the_results": {"notes": ["The remaining notes are on the crystal's structure and ground state.", "The magnetic order is undecided, since the lowest states are too close to rank with confidence."]}, "run_times": {"this_property": ["HSE06 single point (28 atoms, 9 k-points, spin-polarised): 61 s on 16 vCPUs (Intel Xeon).", "HSE06 DFPT permittivity and Born charges with their ground state (28 atoms, 9 k-points, further k-points of its own for the field's response, spin-polarised): 5.1 min on 32 vCPUs (Intel Xeon).", "Together these used 3.0 vCPU-hours."]}}